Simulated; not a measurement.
{"formula": "AgAl5S8", "space_group": "F-43m", "property": "surface energy and band edges", "of": {"face": "(1 0 0)", "terminations": ["half a plane of Ag, with 2 S at 1.18 Å beneath it as cut", "half a plane of Ag, with 2 S at 1.18 Å beneath it as cut"]}, "method": {"name": "r²SCAN on a slab, with HSE06 for the band edges that are marked so", "program": "dft", "known_error": "In our tests on ten faces, ionisation energies were on average 0.4 eV off in HSE06 and 0.8 in r²SCAN, and up to 1.1 and 1.7 too low (MgO), and seven faces' affinities 0.3 and 0.4 eV off on average, and up to 0.9 and 1.2; the surface energy is untested."}, "notes": ["The cut leaves half of one plane on each side, and a face that ends in a whole plane can have very different values.", "The cut breaks 7.8 Al–S (2.52 Å) and 3.9 Ag–S (2.40 Å) bonds per nm², for the two new faces together.", "The slab's two sides end in the same planes, but their atoms may lie differently, so its energy and stress are their means, and any pair of numbers has one for each.", "The slab is bare and stoichiometric. A learned potential (PET-OMat) chose its cut and starting positions, from which r²SCAN relaxed it, with its middle held. A reconstruction may have been missed.", "The remaining notes are on the crystal's structure and ground state.", "r²SCAN puts Cu's and Ag's filled d levels too high, so such a compound's gap is typically 0.6 to 1.1 eV too narrow, and can close."], "structure": {"cell": {"a": 10.12}, "sites": [["Ag", "4a", 0, 0, 0], ["Al", "4c", 0.25, 0.25, 0.25], ["Al", "16e", 0.6318, 0.6318, 0.6318], ["S", "16e", 0.3832, 0.3832, 0.3832], ["S", "16e", 0.8632, 0.8632, 0.8632]], "relaxed_in": "r²SCAN", "starting_structure": "a calculated one from the Materials Project", "slab": {"atoms": 112, "thickness_A": 20.2, "surface_cell": {"a": 7.16, "b": 14.31, "gamma": 90.0}}}, "values": {"mean_surface_energy_J_per_m2": 0.42, "ionisation_energy_eV": [5.53, 5.4], "electron_affinity_eV": [3.6, 3.48], "ionisation_energy_hse06_eV": [5.95, 5.81], "electron_affinity_hse06_eV": [3.55, 3.42], "mean_tensile_surface_stress_averaged_over_directions_N_per_m": 1.6, "outer_atoms_move_out_from_slab_middle_A": [{"Ag": -0.47}, {"Ag": -0.31}]}, "ground_state": {"method": "r²SCAN", "program": "dft", "energy_above_hull_meV_per_atom": 27, "magnetic_order": "none"}, "run_times": {"this_property": ["The learned potential PET-OMat, first guess at the structure, which DFT may not use (14 atoms): 9 s on 4 vCPUs (Intel Xeon).", "The learned potential PET-OMat, screening and relaxations of candidate slabs, 3 runs (at most 128 atoms): from 87 s (1 face) to 7.5 min (8 faces) on 16 vCPUs, summing to 13 min.", "r²SCAN single point, 12 runs: from 14 s (70 atoms, 6 k-points, cell with vacuum) to 4.6 min (84 atoms, 64 k-points, cell with vacuum) on 16 vCPUs, summing to 15 min.", "r²SCAN single point, 7 runs: from 16 s (14 atoms, 45 k-points) to 4.5 min (14 atoms, 880 k-points) on 4 vCPUs (Intel Xeon), summing to 9.7 min.", "r²SCAN single point, 4 runs: from 7 s (14 atoms, 42 k-points) to 40 s (56 atoms, 9 k-points, cell with vacuum) on 4 vCPUs, summing to 94 s.", "r²SCAN single point (84 atoms, 6 k-points, cell with vacuum): 33 s on 16 vCPUs (AMD EPYC).", "r²SCAN relaxation in a fixed cell, 2 runs (cell with vacuum): 40 s (56 atoms, 9 k-points, 7 steps) and 47 s (84 atoms, 6 k-points, 5 steps) on 16 vCPUs (AMD EPYC).", "r²SCAN relaxation in a fixed cell, 4 runs (cell with vacuum): from 22 s (42 atoms, 6 k-points, 6 steps) to 2.9 min (112 atoms, 6 k-points, 8 steps) on 16 vCPUs, summing to 5.3 min.", "r²SCAN single point with band energies, 3 runs (cell with vacuum): from 55 s (70 atoms, 6 k-points, bands at 14 k-points) to 3.1 min (84 atoms, 9 k-points, bands at 15 k-points) on 16 vCPUs, summing to 5.7 min.", "r²SCAN single point with band energies, 2 runs (14 atoms, bands at 1 k-point): 8 s (3×3×3 k-mesh) and 11 s (4×4×4 k-mesh) on 4 vCPUs (Intel Xeon).", "HSE06 single point with band energies (14 atoms, 4×4×4 k-mesh, bands at 1 k-point): 27 s on 16 vCPUs (AMD EPYC).", "HSE06 single point, 3 runs (cell with vacuum): from 40 s (56 atoms, 2 k-points) to 78 s (84 atoms, 2 k-points) on 16 vCPUs, summing to 2.6 min.", "Together these used 12 vCPU-hours.", "These runs were for 5 cuts of its faces together."]}}